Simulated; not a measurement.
{"formula": "LuMoO4", "space_group": "C2/c", "property": "relaxed structure and formation energy", "method": {"name": "r²SCAN+U (U = 2.7 eV on Mo)", "program": "dft", "known_error": "On oxides and halides with a U in our tests, it missed measured formation enthalpies by 0.03 eV per atom and volumes by 1% on average. Its competing phases and elements may have used any of our builds. Put on one zero, their energies agreed within 0.13 meV per atom in nine of ten, but about one magnetic run in fifty ended in another state."}, "notes": ["A learned potential took the relaxation's first steps, and DFT finished it. No distortion of lower symmetry was looked for, except any that an order of spins or orbitals brings, so the crystal may be unstable against one.", "The hull is built from a list of measured and predicted phases of these elements, in the same method. Most of those were relaxed by a learned potential and then loosely by DFT, which in a few left the potential's cell as it was.", "The energies of the metals with a U, and of O₂, F₂ and Cl₂, each have a shift that is fitted to measured formation enthalpies.", "A label such as O1 counts that element's sites, in the structure's order.", "The formation energy is relative to hcp Lu (ferromagnetic in r²SCAN, unlike the real metal; the moments lower that metal by about 25 meV per Lu atom), Mo's fitted energy and O₂'s fitted energy.", "Its gap is called direct or indirect in the zone of the magnetic cell, which is twice as large as the crystal's primitive cell and folds its bands.", "The gap in r²SCAN+U may be too narrow, but a U on Mo or W can also open a gap in a crystal that is really a metal.", "r²SCAN+U can choose the wrong magnetic order, or give one to a crystal that really has none.", "A U can give moments to a compound with one d electron that really has none, as it does the metal SrVO₃, and VO₂, whose ions really pair."], "caution": "Some of these results are doubtful; see the notes after them.", "structure": {"cell": {"a": 6.89, "b": 10.843, "c": 5.028, "beta": 131.41}, "sites": [["Lu", "4e", 0, 0.1317, 0.25], ["Mo", "4e", 0, 0.6018, 0.25], ["O", "8f", 0.1508, 0.2924, 0.6428], ["O", "8f", 0.2458, 0.4664, 0.2129]], "relaxed_in": "r²SCAN+U (U = 2.7 eV on Mo)", "before_relaxation": {"source": "a calculated one from the Alexandria database", "space_group": "C2/c", "cell": {"a": 6.913, "b": 10.904, "c": 5.072, "beta": 131.08}, "sites": [["Lu", "4e", 0, 0.1325, 0.25], ["Mo", "4e", 0, 0.6001, 0.25], ["O", "8f", 0.1522, 0.2914, 0.6424], ["O", "8f", 0.247, 0.4671, 0.2226]]}}, "values": {"formation_energy_eV_per_atom": -2.879, "energy_above_hull_meV_per_atom": 0, "band_gap_eV": 1.2, "gap_is_direct": false, "least_direct_gap_eV": 1.29, "density_g_per_cm3": 7.9, "volume_Å3_per_atom": 11.74, "magnetic_order": "antiferromagnetic", "kind_of_order_is_decided_in_this_method": true, "net_moment_μB_per_formula_unit": 0.0, "dimensions_of_bonding": 3, "is_polar": false, "nearest_neighbours_Å": {"Mo–O": 1.85, "Lu–O": 2.25}, "neighbours": {"Lu": "8 O at 2.25 to 2.43 Å", "Mo": "6 O (2 at 1.85, 2 at 1.90 and 2 at 2.34 Å)", "O1": "1 Mo at 1.85 Å and 2 Lu at 2.25 and 2.30 Å", "O2": "2 Mo at 1.90 and 2.34 Å and 2 Lu at 2.29 and 2.43 Å"}, "shortest_distances_of_other_pairs_Å": {"Mo–Mo": 3.35, "Lu–Mo": 3.46, "Lu–Lu": 3.65}, "lowest_mixture_of_other_formulas": [{"formula": "Lu2MoO6", "space_group": "C2/c", "share_of_atoms": 0.75, "formation_energy_eV_per_atom": -3.137, "structure_is_from": "the Materials Project"}, {"formula": "MoO2", "space_group": "P4_2/mnm", "share_of_atoms": 0.25, "formation_energy_eV_per_atom": -2.052, "structure_is_from": "the Materials Project"}], "energy_above_that_mixture_meV_per_atom": -13}, "notes_on_the_results": {"notes": ["Through its 8 O, Lu shares edges with 4 Lu and 4 Mo, and corners with 4 Mo. Through its 6 O, Mo shares edges with 4 Lu and 2 Mo, and corners with 4 Lu.", "Learned potentials relaxed some other structures of this formula and put them higher, and DFT didn't calculate them. The nearest is in space group I4_1/amd, and is estimated to lie about 130 meV per atom higher.", "The relaxed crystal is itself among the listed phases, one from Alexandria.", "Occupations of the d shells' natural orbitals, out of 1 for each spin, with U = 2.7 eV on Mo: Mo, majority 0.98, 0.39, 0.38, 0.35, 0.33 and minority 0.37, 0.36, 0.31, 0.30, 0.21.", "The electrons with a U may settle in several states, and this is the lowest that a search found in this cell.", "A U works against bonds between atoms of Mo or W, and favours moments in their place. In our tests the U stretched the Mo–Mo pairs of four halides 0.6 to 0.7 Å beyond their measured lengths, which r²SCAN alone missed by 0.2 to 0.3. It stretched two other crystals' by 0.2, and left several as they were. In this crystal, atoms of Mo or W have moments, and their polyhedra share edges or faces. Not all such neighbours really bond. But if these do, their moments, their couplings and the gap may be false, and a form with shorter bonds may be more stable. An oxide may also seem much more stable than it is: of 36 with such moments, the U lowered the energy above the hull in 28, and by over 100 meV per atom in 11."]}, "run_times": {"relaxation_and_ground_state": ["The learned potential PET-MAD, first guess at the structure, which DFT may not use (12 atoms): 16 s on 4 vCPUs (AMD EPYC).", "r²SCAN+U single point, 11 runs: from 7 s (12 atoms, 75 k-points, spin-polarised) to 2.3 min (24 atoms, 144 k-points, spin-polarised) on 4 vCPUs, summing to 5.0 min.", "r²SCAN+U single point, 9 runs (spin-polarised): from 10 s (12 atoms, 288 k-points) to 16 s (24 atoms, 80 k-points, light settings) on 16 vCPUs (AMD EPYC), summing to 1.9 min.", "r²SCAN+U search for the lowest filling of the orbitals, 2 runs (spin-polarised, light settings): 24 s (24 atoms, 12 k-points) and 76 s (12 atoms, 3×3×3 k-mesh) on 4 vCPUs (Intel Xeon).", "r²SCAN+U relaxation (12 atoms, 144 k-points, spin-polarised, 7 steps): 48 s on 4 vCPUs (Intel Xeon Platinum 8488C).", "r²SCAN+U single point with band energies, 2 runs (24 atoms, 144 k-points, spin-polarised): 4 s (bands at 30 k-points) and 5 s (bands at 145 k-points) on one H100 GPU.", "r²SCAN+U single point with band energies (24 atoms, 144 k-points, bands at 30 k-points, spin-polarised): 97 s on 4 vCPUs (Intel Xeon 6975P-C).", "Together these used 68 vCPU-minutes and 9 s of an H100."]}}